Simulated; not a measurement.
{"formula": "Ag3FeV2O8", "space_group": "C2/c", "property": "relaxed structure and formation energy", "method": {"name": "r²SCAN+U (U = 2.5 eV on Fe and 1 eV on V)", "program": "dft", "known_error": "On oxides and halides with a U in our tests, it missed measured formation enthalpies by 0.03 eV per atom and volumes by 1% on average. Its competing phases and elements may have used any of our builds. Put on one zero, their energies agreed within 0.13 meV per atom in nine of ten, but about one magnetic run in fifty ended in another state."}, "notes": ["The hull is built from a list of measured and predicted phases of these elements, in the same method. Most of those were relaxed by a learned potential and then loosely by DFT, which in a few left the potential's cell as it was.", "The energies of the metals with a U, and of O₂, F₂ and Cl₂, each have a shift that is fitted to measured formation enthalpies.", "A label such as Ag1 counts that element's sites, in the structure's order.", "The formation energy is relative to fcc Ag, Fe's fitted energy, V's fitted energy and O₂'s fitted energy.", "Our list of phases has no other structure of this formula, so none was compared.", "Its gap is called direct or indirect in the zone of the magnetic cell, which is twice as large as the crystal's primitive cell and folds its bands.", "In our tests on oxides, the gap in r²SCAN with a U missed measured ones by 0.5 eV on average, and was about as often too wide as too narrow.", "r²SCAN+U can choose the wrong magnetic order, or give one to a crystal that really has none."], "values": {"formation_energy_eV_per_atom": -1.585, "energy_above_hull_meV_per_atom": 0, "band_gap_eV": 1.79, "gap_is_direct": false, "least_direct_gap_eV": 1.83, "density_g_per_cm3": 5.63, "volume_Å3_per_atom": 12.83, "magnetic_order": "antiferromagnetic", "kind_of_order_is_decided_in_this_method": true, "net_moment_μB_per_formula_unit": 0.0, "dimensions_of_bonding": 3, "is_polar": false, "nearest_neighbours_Å": {"V–O": 1.69, "Fe–O": 1.99, "Ag–O": 2.3}, "neighbours": {"Ag1": "4 O (2 at 2.30 and 2 at 2.39 Å) [AgO₄, with angles of 90, 91, 119 and 134°]", "Ag2": "5 O at 2.32 to 2.58 Å", "Fe": "6 O (2 at 1.99, 2 at 2.01 and 2 at 2.04 Å) [FeO₆ octahedron]", "V": "4 O at 1.69 to 1.76 Å [VO₄ tetrahedron, angles 107 to 113°]", "O1": "1 V at 1.76 Å, 1 Fe at 2.04 Å (V–O–Fe 120°) and 2 Ag at 2.30 and 2.47 Å", "O2 and O3": "1 V at 1.70 to 1.74 Å, 1 Fe at 1.99 to 2.01 Å (V–O–Fe 137 to 149°) and 1 Ag at 2.38 to 2.58 Å", "O4": "1 V at 1.69 Å and 3 Ag (1 at 2.32, 1 at 2.39 and 1 at 2.45 Å)"}, "shortest_distances_of_other_pairs_Å": {"Ag–V": 3.08, "Fe–V": 3.3, "Ag–Ag": 3.31, "Ag–Fe": 3.39, "V–V": 3.92}, "lowest_mixture_of_other_formulas": [{"formula": "AgFeV2O7", "space_group": "P-1", "share_of_atoms": 0.471, "formation_energy_eV_per_atom": -1.925, "structure_is_from": "the Materials Project"}, {"formula": "Ag3VO4", "space_group": "C2/c", "share_of_atoms": 0.457, "formation_energy_eV_per_atom": -1.208, "structure_is_from": "the Materials Project"}, {"formula": "Fe2O3", "space_group": "R-3c", "share_of_atoms": 0.071, "formation_energy_eV_per_atom": -1.703, "structure_is_from": "the Materials Project"}], "energy_above_that_mixture_meV_per_atom": -4}, "measured": ["Measured at an unlisted temperature: a = 9.768 Å, b = 5.155 Å, c = 14.316 Å and β = 93.80° (Becht et al., Chemistry of Materials, 2009; COD 4000937). The relaxed volume is 0.1% smaller. In the measured cell, the relaxed fractional coordinates put every atom within 0.13 Å of its measured place.", "Measured: volume 12.84 Å³/atom (293 K, diffraction)."], "structure": {"cell": {"a": 9.834, "b": 5.068, "c": 14.479, "beta": 95.15}, "sites": [["Ag", "4e", 0, 0.0375, 0.25], ["Ag", "8f", 0.1575, 0.444, 0.6484], ["Fe", "4a", 0, 0, 0], ["V", "8f", 0.1674, 0.4645, 0.8972], ["O", "8f", 0.0562, 0.1914, 0.8851], ["O", "8f", 0.1094, 0.3227, 0.4751], ["O", "8f", 0.1658, 0.1398, 0.0734], ["O", "8f", 0.1647, 0.3708, 0.2952]], "relaxed_in": "r²SCAN+U (U = 2.5 eV on Fe and 1 eV on V)", "before_relaxation": {"source": "a measured one from the Crystallography Open Database", "space_group": "C2/c", "cell": {"a": 9.768, "b": 5.155, "c": 14.316, "beta": 93.8}, "sites": [["Ag", "4e", 0, 0.0431, 0.25], ["Ag", "8f", 0.1609, 0.4425, 0.6401], ["Fe", "4a", 0, 0, 0], ["V", "8f", 0.1678, 0.4639, 0.8934], ["O", "8f", 0.0604, 0.1903, 0.8854], ["O", "8f", 0.1074, 0.3204, 0.4703], ["O", "8f", 0.1639, 0.1267, 0.0751], ["O", "8f", 0.1669, 0.3824, 0.2899]]}}, "notes_on_the_results": {"notes": ["DFT reaches this structure both by itself and after a learned potential has taken the relaxation's first steps. No distortion of lower symmetry was looked for, except any that an order of spins or orbitals brings, so the crystal may be unstable against one.", "Through its 4 O, Ag1 shares corners with 6 Ag (Ag–O–Ag 88 to 94°), 2 Fe and 4 V. Through its 5 O, Ag2 shares an edge with 1 Fe, and corners with 5 Ag (Ag–O–Ag 88 to 122°), 1 Fe and 5 V. Through its 6 O, Fe shares edges with 2 Ag, and corners with 4 Ag and 6 V. Through its 4 O, V shares corners with 7 Ag and 3 Fe.", "The relaxed crystal is itself among the listed phases, one from the Materials Project, and the Materials Project or the COD lists a sample in its space group.", "Occupations of the d shells' natural orbitals, out of 1 for each spin, with U = 2.5 eV on Fe and 1 eV on V: Fe, majority 1.00, 0.99 × 3, 0.98 and minority 0.25, 0.24, 0.10, 0.09, 0.08; V, 0.36, 0.35, 0.34, 0.31, 0.29 in both spins."]}, "run_times": {"relaxation_and_ground_state": ["The learned potential PET-OMat, first guess at the structure, which DFT may not use (28 atoms): 10 s on 4 vCPUs (Intel Xeon).", "r²SCAN+U single point, 19 runs (spin-polarised): from 10 s (28 atoms, 30 k-points, light settings) to 87 s (56 atoms, 60 k-points) on 16 vCPUs, summing to 8.7 min.", "r²SCAN+U single point (28 atoms, 30 k-points, light settings): 18 s on 4 vCPUs (AMD EPYC).", "r²SCAN+U relaxation, 2 runs (28 atoms, spin-polarised): 17 s (16 k-points, 6 steps) and 22 s (30 k-points, 8 steps) on 16 vCPUs (AMD EPYC).", "r²SCAN+U single point with band energies, 3 runs (56 atoms, 60 k-points, spin-polarised): from 2.1 min (bands at 68 k-points) to 3.0 min (bands at 75 k-points) on 16 vCPUs (AMD EPYC), summing to 7.3 min.", "Together these used 4.5 vCPU-hours."]}}